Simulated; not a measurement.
{"property": "capture of carriers at a defect's level", "host": "β-Ga₂O₃", "formula": "Ga2O3", "space_group": "C2/m", "defect": "Al on a site of Ga next to Li on a site of Ga", "symbol": "Al_Ga–Li_Ga", "level": "(+1/0)", "lies_on": "site 1 of Ga's 2 kinds (4 O at a mean 1.84 Å in the crystal) and site 2 of Ga's 2 kinds (6 O at a mean 2.00 Å in the crystal)", "series": ["Capture at the levels of Al_Ga–Li_Ga in β-Ga₂O₃", "Capture at the (+1/0) level of Al_Ga in β-Ga₂O₃, alone and with a neighbouring defect", "Capture at the (+1/0) level of Li_Ga in β-Ga₂O₃, alone and with a neighbouring defect"], "method": "Every value is calculated by DFT, and not measured, in our plane-wave PAW DFT code. Each is under its method's name: the screened hybrid HSE06; DD-r²SCAN, which is r²SCAN with a share of 1/ε∞ = 0.265 of unscreened exact exchange; the middle-range hybrid HISS; or plain r²SCAN, whose gap is too narrow. The cell has 170 sites, on r²SCAN's lattice, with one mean-value k-point and smooth cutoffs centred on 510 eV (HSE06 and HISS) and 540 eV (DD-r²SCAN and r²SCAN). Each charge's start came from a search of many sites, shapes and spins in r²SCAN and HSE06, on an earlier build. HSE06 relaxed those starts. To find two states that a downhill path joins, one charge's structure is then given the other charge and relaxed. Each method relaxed both states at those spins, and followed each along the line through the minima, with closed shells kept unpolarised. Lower electronic states were searched for at both minima's structures, and not at the other points. The points take a looser SCF tolerance than the default, which moved a test's energy by under 0.2 meV. Where the carrier leaves its orbital on the defect, the difference of the two curves is extended as a straight line. Levels have Kumagai and Oba's correction (Phys. Rev. B 89, 195205), and count from that method's own band edges. The ions beyond the cell are added, as a second vibration that a point charge displaces, to the relaxation energies, Huang–Rhys factors, light, barriers and cross-sections. Cross-sections follow Alkauskas, Yan and Van de Walle (Phys. Rev. B 90, 075202), on each method's anharmonic curves. All take HSE06's electron–phonon coupling with the bands within 26 meV of the edge, uncorrected for the cell's charge, and a point charge's Sommerfeld factor at HSE06's harmonic mean mass. That analysis is by our own code. There is no spin–orbit coupling, dispersion term, vibrational entropy or narrowing of the gap by vibrations.", "lab_check": {"result": "This kind missed most of the marks that were set before it was compared with measurements. Only its levels passed. The figures are HSE06's, mostly for Si, Ge and GaN, and no gate oxide or silicon nitride was checked.", "levels": "Passed in HSE06 and DD-r²SCAN, and missed in the other two. 55 of 57 were found, and missed by 0.13 eV on average (10% of the gap), and by up to 0.67. DD-r²SCAN's missed by 0.13, HISS's by 0.18 and r²SCAN's by 0.28. Differences within a host missed by 0.14 eV, which is 90% of their mean size, though those over 0.2 eV had the right sign in 93% of pairs. The only three in oxides (Ga₂O₃ and ZnO) were all about 0.4 eV too shallow (34 to 71% of their depth). HSE06's gaps of GaN and AlN are 8% too narrow, and the other hybrids' 5 to 16% too wide. Oxides' gaps may be further off.", "relaxation_energies": "Missed. 20 were too large by 0.17 eV on average (53% of the measured mean), as an offset and not a factor, and the other hybrids' were larger still. In GaN about 0.07 eV of that comes from how the measured ones are defined. Changes within a host were good to 28%, and those over 0.1 eV had the right sign in 96% of pairs. Ten phonon energies were 37% too low, largely as they leave out the ions beyond the cell.", "light": "Missed. All 16 energies were too low, by 0.45 eV on average (17%; DD-r²SCAN's missed by 12% and HISS's by 11%) and by up to 1.3 in ZnO, though changes over 0.2 eV within a host all had the right sign. Ten widths in GaN were within 11% on average, but their order was unreliable.", "cross_sections": "Missed badly. 30 of 44 got a value. The 16 that release under three times their relaxation energy were off by a median factor of 10, and by up to 10⁵. The other 14 were off by a median factor of about 6,000, and by up to 10¹⁰ or more, nearly all too low, as were all 7 at attractive centres.", "barriers": "Missed. The cross-sections' own had a value for only 11, which missed by 0.02 eV on average, or as much as their size. Of the 16 classical barriers on the curves, 8 were under 0.1 eV, and the rest were 0.12 to 2.3 eV. So a high barrier or a small cross-section here doesn't show that the real capture is slow."}, "known_error": "A random sample, of 69 levels of 25 defects, was repeated in HSE06 in a cell about twice as large, at one k-point. In gaps over 2 eV the levels moved by 0.3% of the gap on average, the relaxation energies by 1.5% of their mean and the barriers by 5% of theirs. In narrower gaps those were 1.3%, 7% and 27%, the last mostly in a few cases. Cross-sections typically moved under twofold, but at worst by over 10⁵ (in Ge). By the later, fuller set of those repeats, about one in nine distances between the minima, and one in seven Huang–Rhys factors, moved by 10% or more. Searching 26 crossings in all coordinates changed their barriers by about 20% of their mean, and lowered 5 by over 0.1 eV. In a small cell, VASP's HSE06 repeated 172 sums of the two relaxation energies to 0.3% of their mean in the wider gaps, and to 0.5% in the narrower. In one more it ended in another electronic state, and was 55% higher. A barrier that rests on an extended curve is rough. Searching 61 defects again, with three times the random moves, found a lower state at 7 of their 183 stable charges (4%).", "definitions": "Q is the mass-weighted distance along the straight line from the higher charge's minimum (x = 0) to the lower's (x = 1). A charge's relaxation energy is its energy at the other's structure above its own minimum. Its phonon energy is from the cell's curvature along Q about that minimum, and its Huang–Rhys factor counts the phonons in its relaxation. A barrier on the curves is the least classical energy at which the two states meet, with the carrier at its band's edge. Tunnelling or a crossing off the line can make a real activation energy far lower, and a repulsive centre's field adds to it. Marcus's is (released − λ)²/4λ, for the mean relaxation energy λ, where the two are within twofold. A capture is inverted if it releases more than the final charge's relaxation energy. Light's energies are vertical ones, between the level and that band's edge. They're given where they lie in the gap and both charges keep the carrier on the defect, and don't show that it glows. A width is at half height, for a Gaussian. It takes one vibration along the line for all those in the cell, and so is narrower than they would give wherever soft and stiff ones both take part. A cross-section is for direct capture by many phonons alone, into one final structure, and is the coefficient over √(3kT/m), with the density-of-states mass. It leaves out capture through excited or hydrogen-like states, other vibrations, Auger capture and light, so a real one can be far larger. The carrier is taken to be in its band, though many oxides trap holes by themselves. A host's atom between the sites, with an empty site beside it, has sometimes just swung aside by about 1 Å, with its bonds whole. A small v is a vacancy.", "notes_with_values_in_HSE06_unless_they_name_another_method": ["In this host HSE06 traps a hole with no defect, about 0.24 eV from its band's edge. So a defect binds one only by as much as its level is deeper than that.", "Some of these results are doubtful; see the notes after them."], "band_gap_eV": {"HSE06": 4.21, "DD-r²SCAN": 5.54, "HISS": 5.39, "r²SCAN": 3.02}, "level_above_valence_band_eV": {"HSE06": 1.09, "DD-r²SCAN": 1.88, "HISS": 1.7, "r²SCAN": 0.33}, "distance_between_the_minima_u½Å": {"HSE06": 2.35, "DD-r²SCAN": 2.41, "HISS": 2.46, "r²SCAN": 1.94}, "longest_move_of_an_atom_Å": {"HSE06": 0.23, "DD-r²SCAN": 0.19, "HISS": 0.18, "r²SCAN": 0.19}, "part_of_each_relaxation_energy_from_ions_beyond_the_cell_eV": 0.3, "states": [{"charge": 1, "net_spin_μB": 3, "structure_in_HSE06": "One Al lies on a 6-fold site of Ga, with 6 O at 1.88 to 2.02 Å. One Li lies on a 4-fold site of Ga, with 4 O at 1.82 to 1.94 Å. Those two atoms are 3.53 Å apart.", "relaxation_is_a_rough_one_from_an_extended_curve_in": "r²SCAN", "relaxation_energy_eV": {"HSE06": 1.12, "DD-r²SCAN": 1.3, "HISS": 1.37, "r²SCAN": 0.64}, "phonon_energy_meV": {"HSE06": 36, "DD-r²SCAN": 37, "HISS": 37, "r²SCAN": 32}, "Huang_Rhys_factor": {"HSE06": 26.0, "DD-r²SCAN": 31.0, "HISS": 32.0, "r²SCAN": 15.0}}, {"charge": 0, "net_spin_μB": 2, "structure_in_HSE06": "One Al lies on a 6-fold site of Ga, with 6 O at 1.87 to 2.04 Å. One Li lies on a 4-fold site of Ga, with 4 O at 1.81 to 1.99 Å. Those two atoms are 3.51 Å apart.", "relaxation_energy_eV": {"HSE06": 1.08, "DD-r²SCAN": 1.4, "HISS": 1.49, "r²SCAN": 0.67}, "phonon_energy_meV": {"HSE06": 41, "DD-r²SCAN": 43, "HISS": 44, "r²SCAN": 32}, "Huang_Rhys_factor": {"HSE06": 23.0, "DD-r²SCAN": 29.0, "HISS": 31.0, "r²SCAN": 16.0}}], "electron_capture": {"reaction": "Al_Ga–Li_Ga(+1) + e⁻ → Al_Ga–Li_Ga(0)", "centre": "attractive", "energy_released_eV": {"HSE06": 3.12, "DD-r²SCAN": 3.66, "HISS": 3.7, "r²SCAN": 2.69}, "barrier_rests_on_an_extended_curve_in": "DD-r²SCAN and HISS", "barrier_on_the_curves_eV": {"HSE06": "not found, as the level stops moving", "r²SCAN": "not found, as too few points count"}, "Marcus's_barrier_eV": {"HSE06": 0.93, "DD-r²SCAN": 0.99, "HISS": 0.9, "r²SCAN": 1.57}, "emitted_light_eV": {"HSE06": 2.04, "DD-r²SCAN": 2.26, "HISS": 2.21, "r²SCAN": 2.02}, "its_width_at_0_K_eV": {"HSE06": 0.42, "DD-r²SCAN": 0.56, "HISS": 0.62, "r²SCAN": 0.42}, "absorbed_light_that_frees_the_carrier_eV": {"DD-r²SCAN": 4.96, "HISS": 5.06}, "doubts_on_the_cross_section": "An attractive centre often captures much faster through its hydrogen-like states.", "direct_multiphonon_cross_section_at_300_K_cm²": {"DD-r²SCAN": "under 1e-24", "HISS": 3.8e-24}, "in_HSE06": {"coupling_eV_per_u½Å": 0.0031, "coupling_taken_at": "Al_Ga–Li_Ga(0)", "Sommerfeld_factor_at_300_K": 7.7}}, "hole_capture": {"reaction": "Al_Ga–Li_Ga(0) + h⁺ → Al_Ga–Li_Ga(+1)", "centre": "neutral", "energy_released_eV": {"HSE06": 1.09, "DD-r²SCAN": 1.88, "HISS": 1.7, "r²SCAN": 0.33}, "barrier_rests_on_an_extended_curve_in": "DD-r²SCAN and r²SCAN", "barrier_on_the_curves_eV": {"HSE06": 0.0, "DD-r²SCAN": 0.08, "HISS": 0.02, "r²SCAN": 0.04}, "Marcus's_barrier_eV": {"HSE06": 0.0, "DD-r²SCAN": 0.05, "HISS": 0.01, "r²SCAN": 0.04}, "emitted_light_eV": {"DD-r²SCAN": 0.59, "HISS": 0.33}, "absorbed_light_that_frees_the_carrier_eV": {"HSE06": 2.17, "DD-r²SCAN": 3.28, "HISS": 3.18, "r²SCAN": 1.0}, "doubts_on_the_cross_section": "The coupling along the line is very weak, as it is where symmetry forbids it, so other vibrations, or a band just past the edge, may carry the capture.", "direct_multiphonon_cross_section_at_300_K_cm²": {"HSE06": 2.6e-16, "DD-r²SCAN": 3.7e-17, "HISS": 1.4e-16, "r²SCAN": 4.5e-17}, "its_range_among_the_hybrids_in_decades": 0.8, "in_HSE06": {"coupling_eV_per_u½Å": 0.0032, "coupling_taken_at": "Al_Ga–Li_Ga(+1)", "Sommerfeld_factor_at_300_K": 1.0, "coefficient_at_300_K_cm³_per_s": 1.5e-09, "cross_section_cm²": {"150 K": 4e-16, "450 K": 1.8e-16}, "its_activation_energy_near_300_K_eV": -0.02}}, "agreement_between_methods": {"the_level_lies": {"in the gap's lower half": "HSE06, DD-r²SCAN, HISS and r²SCAN"}, "the_lower_barrier_on_the_curves_is": {"the hole's": "DD-r²SCAN and HISS"}, "the_electron's_capture_is": {"inverted": "HSE06, DD-r²SCAN, HISS and r²SCAN"}, "the_hole's_capture_is": {"not inverted": "HSE06 and r²SCAN", "inverted": "DD-r²SCAN and HISS"}, "range_of_λ_among_the_hybrids_as_percent_of_its_mean": 25}, "atoms_in_HSE06": {"orbital_that_takes_the_carrier": "By Löwdin's projections at x = 0.5 and one k-point, which can make like atoms differ, it has 66% on O5 (mostly p) and 11% on O10 (mostly p), and 1% on the half of the atoms that is furthest from the defect.", "columns": "atom | place at x = 0, in Å from the defect's middle | move to x = 1, in Å | moments at x = 0 and 1, in μB | Bader charges likewise", "nearest_atoms": ["Al1 | -0.02 -0.79 1.58 | -0.01 -0.01 -0.02 | 0.01 0.01 | 2.59 2.59", "Li1 | 0.02 0.79 -1.58 | -0.07 -0.08 -0.03 | 0.02 0.01 | 0.89 0.89", "O1 | 1.31 0.79 -2.85 | -0.01 0.01 -0.01 | 0.00 0.00 | -1.37 -1.37", "O2 | -1.83 -0.70 1.10 | -0.03 -0.01 0.06 | 0.05 0.03 | -1.41 -1.42", "O3 | 0.29 -2.19 0.36 | 0.01 -0.01 0.01 | 0.01 0.00 | -1.43 -1.45", "O4 | 1.81 -0.69 2.10 | -0.01 -0.01 0.01 | 0.02 0.02 | -1.44 -1.43", "O5 | -1.10 -0.74 -1.87 | -0.06 0.02 0.10 | 0.78 0.02 | -0.83 -1.36", "O6 | -0.19 -2.19 2.88 | 0.00 -0.01 0.01 | 0.00 0.00 | -1.44 -1.44", "O7 | -1.11 2.32 -1.85 | -0.01 0.00 0.01 | 0.78 0.79 | -0.83 -0.82", "O8 | 0.22 0.70 0.35 | 0.02 0.00 0.01 | 0.85 0.85 | -0.87 -0.87", "O9 | -0.19 0.75 2.88 | 0.00 -0.01 0.00 | 0.00 0.00 | -1.42 -1.42", "Ga1 | -0.06 -2.26 -1.43 | -0.10 0.10 -0.01 | 0.01 0.00 | 1.98 1.97", "O10 | -0.58 -0.74 -4.30 | 0.05 0.01 -0.23 | 0.13 0.00 | -1.27 -1.33", "O11 | -2.91 0.80 -3.47 | 0.02 0.03 -0.01 | 0.00 0.00 | -1.34 -1.34", "Ga2 | -3.10 -0.73 -2.11 | 0.12 0.00 0.05 | 0.01 0.00 | 2.05 2.04", "O12 | -2.89 -2.25 -3.48 | 0.01 -0.02 -0.01 | 0.00 0.00 | -1.34 -1.35", "O13 | -4.95 -0.72 -2.76 | 0.05 0.00 0.00 | 0.00 0.00 | -1.35 -1.34"]}, "curves_in_HSE06": {"columns": "x | Q in u½Å | the cell's energy in eV above its own minimum, of Al_Ga–Li_Ga(+1) | of Al_Ga–Li_Ga(0). Brackets mark a point that the curve leaves out, as one charge's electrons are changing their state there or before it, and a dash one that wasn't obtained.", "points": ["-1.67 | -3.93 | 2.616 | –", "-1.24 | -2.92 | 1.410 | (2.617)", "-0.82 | -1.93 | 0.606 | (1.701)", "-0.40 | -0.95 | 0.143 | 1.120", "0.00 | 0.00 | 0.000 | 0.782", "0.25 | 0.59 | 0.055 | 0.528", "0.50 | 1.17 | 0.215 | 0.255", "0.75 | 1.76 | 0.476 | 0.066", "1.00 | 2.35 | 0.819 | 0.000", "1.37 | 3.21 | (1.330) | 0.152", "1.72 | 4.05 | – | 0.614", "2.08 | 4.88 | – | 1.416", "2.44 | 5.72 | – | 2.621"]}, "host_crystal": {"primitive_cell_Å": ["0.0000 3.0398 0.0000", "-1.3888 0.0000 5.6410", "6.1283 -1.5199 0.0022"], "supercell_matrix": [[-2, -2, -1], [-4, 1, 0], [1, -1, -2]], "nearest_image_Å": 12.6, "means_over_directions_in_r²SCAN": {"optical_permittivity": 3.78, "static_permittivity": 11.0, "mean_longitudinal_optical_phonon_meV": 80}, "masses_of_one_band_and_valley_in_HSE06": {"electron": {"density_of_states": 0.27, "harmonic_mean": 0.27}, "hole": {"density_of_states": 3.7, "harmonic_mean": 3.6}}}, "notes_on_the_results": {"notes_with_values_in_HSE06_unless_they_name_another_method": ["In the search for starts Al_Ga–Li_Ga(+1) had another spin within 0.1 eV, so its spin is undecided.", "In HSE06 the level stops moving along the line before it reaches the conduction band. An excited state, which an extended curve may follow, or other motions could still take it there, so this doesn't show that electrons are captured slowly.", "In HSE06 the carrier moves to other atoms on the way to the conduction band, and the curves follow it. Its first orbital might still reach the band.", "In r²SCAN the carrier moves to other atoms on the way to the conduction band, and the curves follow it. Its first orbital might give a lower barrier."]}, "run_times": ["HSE06 relaxation and search for lower electronic states in our DFT code, 3 runs (170 atoms): 28 to 41 s each on one H100.", "HSE06 in our DFT code: both charges' relaxations, the points of both curves, and the searches for lower electronic states (170 atoms): 343 s on one H100.", "HSE06 relaxation of the perfect supercell, and band edges in the primitive cell, in our DFT code (170 atoms): 19 s on one H200.", "HSE06 electron–phonon couplings with the band edges in our DFT code (170 atoms): 212 s on one H100.", "DD-r²SCAN in our DFT code: both charges' relaxations, the points of both curves, and the searches for lower electronic states (170 atoms): 382 s on one H100.", "DD-r²SCAN relaxation of the perfect supercell, and band edges in the primitive cell, in our DFT code (170 atoms): 17 s on one H200.", "HISS in our DFT code: both charges' relaxations, the points of both curves, and the searches for lower electronic states (170 atoms): 415 s on one H100.", "HISS relaxation of the perfect supercell, and band edges in the primitive cell, in our DFT code (170 atoms): 51 s on one H200.", "r²SCAN in our DFT code: both charges' relaxations, the points of both curves, and the searches for lower electronic states (170 atoms): 1,711 s on 32 vCPUs (AMD EPYC 9755).", "r²SCAN relaxation of the perfect supercell, and band edges in the primitive cell, in our DFT code (170 atoms): 20 s on 32 vCPUs (AMD EPYC)."]}